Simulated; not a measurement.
{"formula": "Ba4CrSn3O12", "space_group": "Im-3m", "property": "electric field gradients and quadrupole couplings", "method": {"name": "r²SCAN+U (U = 1 eV on Cr)", "program": "dft", "known_error": "In our tests on 74 crystals, none a known magnet or with a U, 83 quadrupole couplings lay typically 10% from the measured ones, but small ones can be far off, and in four salts with nearly degenerate d orbitals Fe's Mössbauer splittings were mostly 1.6 to 3 times too large."}, "notes": ["The gradients are for atoms at rest. Vzz is the tensor's principal value of largest size. A coupling is the size of eQVzz/h, for the isotope's tabulated quadrupole moment Q (Stone, IAEA, INDC(NDS)-0833, 2021). A site's number counts its element's sites in the structure's order.", "Spin–orbit coupling is left out, which can move the gradients at and beside Sn. In our tests it moved some heavy elements' by next to nothing, and Bi's in Bi₂Se₃ by over half.", "The remaining notes are on the crystal's structure and ground state.", "r²SCAN+U can choose the wrong magnetic order, or give one to a crystal that really has none."], "caution": "The crystal's structure or ground state is in some doubt; see the notes after the results.", "values": {"sites": {"Ba": {"Vzz_1e21_V_per_m2": -3.3, "asymmetry": 0.28, "isotope": "137Ba", "quadrupole_coupling_size_MHz": 18.8, "highest_NQR_line_MHz": 9.55}, "Cr": {"Vzz_1e21_V_per_m2": 8.71, "asymmetry": 0.0, "isotope": "53Cr", "quadrupole_coupling_size_MHz": 31.6, "highest_NQR_line_MHz": 15.8}, "Sn": {"Vzz_1e21_V_per_m2": 3.77, "asymmetry": 0.04}, "O1": {"Vzz_1e21_V_per_m2": 10.8, "asymmetry": 0.0, "Vzz_axis": "along ⟨100⟩ (towards a neighbouring Sn)", "isotope": "17O", "quadrupole_coupling_size_MHz": 6.7, "highest_NQR_line_MHz": 2.01}, "O2": {"Vzz_1e21_V_per_m2": 9.71, "asymmetry": 0.29, "Vzz_axis": "along ⟨100⟩ (along its bonds to Cr and Sn)", "isotope": "17O", "quadrupole_coupling_size_MHz": 6.01, "highest_NQR_line_MHz": 1.77}}}, "structure": {"cell": {"a": 8.162}, "sites": [["Ba", "8c", 0.25, 0.25, 0.25], ["Cr", "2a", 0, 0, 0], ["Sn", "6b", 0, 0.5, 0.5], ["O", "12d", 0.25, 0, 0.5], ["O", "12e", 0.2418, 0, 0]], "relaxed_in": "r²SCAN+U (U = 1 eV on Cr)", "starting_structure": "a calculated one from the Alexandria database"}, "ground_state": {"method": "r²SCAN+U", "program": "dft", "energy_above_hull_meV_per_atom": 47, "magnetic_order": "ferromagnetic", "kind_of_order_is_decided_in_this_method": false}, "notes_on_the_results": {"notes": ["By Löwdin's projections, O1's p orbital along the axis of Vzz holds 1.52 electrons, and the two across it 1.78 each on average; O2's p orbital along the axis of Vzz holds 1.52 electrons, and the two across it 1.74 each on average. These counts move charge from anions to cations, so they compare only between sites with like neighbours, and to about 0.03 electron. In our tests such counts followed large changes of a gradient, but not always those of about 10%.", "The gradients are those of the magnetic state, whose order, uneven filling of the orbitals or slight distortion can give a site a gradient or an asymmetry that the structure's symmetry forbids. Where it makes a site's atoms differ, the largest is given. Vzz runs from −3.30 to −1.42 at Ba. An NQR line leaves out the hyperfine field of that order, which would split it.", "The remaining notes are on the crystal's structure and ground state.", "The magnetic order is undecided, since the lowest states are too close to rank with confidence. The spins lie 7.1 Å or more apart and hardly couple, so they would be paramagnetic at all but the lowest temperatures.", "The gap depends on the order: in r²SCAN+U and on the same k-points, another state, with opposed spins and no net moment, has a gap that is 0.21 eV wider.", "The electrons with a U may settle in several states, and this is the lowest that a search found in this cell.", "In our tests on oxides of tetravalent or pentavalent Cr, so narrow a gap in r²SCAN with a U was typically a quarter of HSE06's. So it may be several times too narrow, though the only one that we could set against measurement was too wide."]}, "run_times": {"this_property": ["r²SCAN+U single point with electric field gradients (20 atoms, 6×6×6 k-mesh, spin-polarised): 23 s on 16 vCPUs (AMD EPYC).", "r²SCAN+U single point (20 atoms, 6×6×6 k-mesh, spin-polarised): 32 s on 16 vCPUs (AMD EPYC).", "Together these used 15 vCPU-minutes."]}}